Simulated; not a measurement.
{"material": "amorphous SiO₂/largely crystalline HfO₂ with an oxide layer of 75% Ga and 25% Nb", "family": "dipole layers between amorphous silica and largely crystalline hafnia", "design": {"dopant": "Nb", "codopant": "Ga", "share": 75}, "added_cations_1e14_per_cm2": {"Ga": 5.44, "Nb": 1.81}, "method": "Learned potentials made this structure. NEP89 quenched the two films, and PET-MAD relaxed them, and then, with every mass set to 25 u, melted the middle of the stack at 5000 K, held it at 3200 K for 4.5 ps, cooled it to 1400 K in 9 ps and then to 100 K, and relaxed it. r²SCAN at 500 eV (PAW, Γ point, dipole correction) then relaxed it for up to 12 steps, towards 0.12 eV/Å. Atoms tagged 0 stayed where the potentials put them, and those tagged 2 moved as one body. The undoped stacks' and crystalline oxides' values were calculated beforehand in the DFT code, with the same PAW files. A threshold shift is the vacuum step of a blank, which is the same stack with a layer of HfO₂, less this stack's.", "check_against_measurements": "This method missed its check: for six elements, differences between mean shifts were 0.32 V off, where 0.25 was allowed and predicting no change gives 0.44. That supports a large change's direction, and not its size. The other quantities are unchecked. No measured shift was compared for Ga. No measured shift was compared for Nb.", "limits": "There is no silicon channel, gate metal or fixed charge, and the layer was put at the interface by hand. The potentials have no explicit long-range electrostatics. PET-MAD's energies favour large dipoles more than r²SCAN's do, so it probably exaggerates differences between layers. The slab's free faces can set its gap. The melt's height is fixed by an assumed volume for each oxide, which the added thickness mostly repeats.", "note": "This is one small glass. Its step scatters from glass to glass by 0.6 to 1.2 V, depending on the layer, so only the mean of many is a prediction. A state's shares are as the DFT code divides it among the atoms, and another division would give other shares.", "zero_of_the_shifts": "The blank only adds HfO₂ to HfO₂, which should shift nothing, yet its vacuum step lies 0.26 ± 0.05 V from that of the stack with no layer, for an unknown cause. So the zero of these shifts is unsure by about that much, and those from the blank were mostly more negative than the measured ones.", "threshold_shift_of_all_cells_V": {"mean": 0.107, "standard_error": 0.062, "cells": 126, "mean_from_the_stack_with_no_layer": 0.369}, "r2SCAN": {"vacuum_step_hafnia_less_silica_eV": -1.355, "slab_gap_eV": 3.874, "highest_filled_state_shares": {"O": 0.96, "Si": 0.0, "Hf": 0.04, "Nb": 0.0, "Ga": 0.0}, "lowest_empty_state_shares": {"O": 0.32, "Si": 0.02, "Hf": 0.03, "Nb": 0.62, "Ga": 0.01}, "threshold_shift_V": -0.204, "largest_force_left_eV_per_angstrom": 0.081, "dopants": {"Ga": {"effective_coordination_number": 4.0, "oxygen_bond_angstrom": 1.841, "share_of_its_oxygens_on_Si": 0.38, "share_of_its_oxygens_on_Hf": 0.71}, "Nb": {"effective_coordination_number": 4.07, "oxygen_bond_angstrom": 1.867, "share_of_its_oxygens_on_Si": 0.22, "share_of_its_oxygens_on_Hf": 0.78}}, "Si_O_Si_bridges": 42, "oxygens_on_one_Si": 12, "O_O_bonds": 0}, "structure_from_the_learned_potentials": {"cell_angstrom": [10.5, 10.5, 29.0], "elements": "O O Si O O O O Si Si O O Si O O O Si O O Si Si Si O O Si O O O Si O O Si Si O O O O O Si Si O O O Si Si O O Si O O Si O O O O O O O O O Si O Si Si O O O O Si Si O O Si O Hf O Hf O Hf Hf O O Hf Hf O O O O Hf O O O O O O O Hf O Hf O Hf O Hf O O Hf O O Hf O O O Hf O Hf O O O O O Hf O O O Hf O O O O Hf Hf O Hf Hf Hf O O O Hf O O O O O Hf O O O O O Nb O O Ga Ga O O O Ga O Ga Nb Ga O O Ga O", "tags": "0111010001010011100100100000110011000100101011101110101000011010111101111122111211212222112221121111121221112222222211111211121212211212222112221111111111111111111111", "positions_angstrom": [[2.293, 9.936, 7.289], [6.358, 7.76, 14.847], [5.386, 8.843, 14.078], [2.843, 5.48, 10.789], [10.026, 10.475, 7.495], [0.737, 4.924, 12.101], [7.614, 9.796, 6.186], [3.198, 8.731, 6.695], [0.568, 2.601, 8.763], [4.49, 1.298, 12.788], [9.346, 1.275, 5.398], [4.798, 8.886, 11.046], [1.461, 1.271, 8.77], [9.196, 4.045, 5.529], [9.278, 2.128, 15.246], [6.23, 6.272, 9.893], [7.66, 0.774, 10.322], [6.15, 9.936, 8.342], [1.002, 10.329, 8.189], [10.194, 5.507, 13.177], [3.392, 6.002, 7.571], [3.493, 7.612, 7.848], [6.428, 5.285, 12.85], [0.441, 7.893, 5.895], [5.853, 1.203, 6.38], [0.282, 7.858, 7.536], [1.754, 5.787, 7.638], [6.083, 5.442, 6.837], [7.144, 2.285, 13.726], [5.173, 10.385, 10.529], [0.398, 6.431, 8.347], [9.341, 2.633, 6.318], [5.402, 5.0, 10.493], [3.69, 2.996, 10.835], [2.081, 8.043, 5.623], [0.166, 2.857, 7.221], [4.703, 9.292, 6.213], [3.936, 4.458, 10.155], [6.062, 10.117, 6.725], [10.09, 9.16, 5.314], [2.24, 2.606, 13.146], [6.029, 2.026, 8.841], [2.272, 2.093, 14.696], [9.2, 10.286, 6.089], [1.053, 9.513, 9.64], [1.218, 3.842, 9.598], [1.831, 9.737, 11.067], [9.614, 5.577, 7.751], [2.343, 0.753, 11.308], [3.228, 1.92, 11.995], [9.673, 2.346, 9.571], [6.267, 6.156, 8.28], [1.879, 0.552, 14.849], [4.55, 5.86, 6.37], [3.177, 8.79, 11.11], [10.116, 6.56, 5.383], [7.469, 5.895, 6.064], [5.995, 3.833, 6.841], [8.076, 2.392, 7.298], [6.262, 0.551, 9.536], [5.505, 8.717, 12.499], [9.087, 5.544, 6.174], [8.614, 2.052, 10.747], [3.85, 4.76, 8.541], [0.794, 9.343, 12.298], [1.261, 2.839, 15.768], [5.491, 7.682, 10.207], [1.288, 5.114, 10.622], [6.465, 2.39, 7.323], [9.468, 1.603, 12.045], [0.481, 6.366, 9.935], [7.581, 4.799, 11.817], [6.321, 4.33, 20.041], [7.845, 0.219, 19.468], [4.609, 0.352, 21.677], [8.101, 1.614, 23.256], [1.05, 8.46, 14.997], [1.088, 4.632, 19.26], [2.658, 9.484, 15.813], [6.347, 2.765, 23.685], [2.092, 6.431, 19.362], [7.597, 3.384, 15.468], [9.848, 4.2, 22.153], [9.589, 9.644, 19.855], [4.609, 5.602, 21.671], [9.854, 0.324, 23.63], [1.098, 0.358, 21.672], [4.603, 6.862, 23.253], [2.954, 5.2, 16.324], [8.472, 3.255, 17.296], [9.857, 8.015, 23.683], [8.105, 8.33, 21.87], [4.606, 8.329, 21.864], [9.299, 10.399, 16.969], [4.01, 10.494, 16.828], [4.602, 1.614, 23.256], [8.064, 5.632, 18.548], [4.668, 3.213, 19.667], [0.246, 5.436, 14.676], [7.751, 9.348, 15.969], [7.594, 7.873, 17.511], [1.099, 1.615, 23.255], [9.055, 7.926, 15.437], [1.098, 3.082, 21.863], [1.101, 6.865, 23.25], [3.753, 1.409, 19.239], [6.22, 1.97, 16.027], [10.113, 1.83, 17.161], [6.358, 0.324, 23.627], [4.601, 3.076, 21.861], [2.851, 5.572, 23.615], [9.854, 9.452, 22.156], [8.097, 5.608, 21.672], [2.85, 4.195, 22.151], [8.099, 3.081, 21.865], [1.093, 5.605, 21.67], [4.777, 3.294, 17.732], [2.89, 4.008, 20.036], [6.656, 9.088, 20.013], [9.165, 6.439, 16.931], [4.993, 7.03, 18.887], [2.852, 8.012, 23.681], [6.476, 1.861, 19.377], [5.314, 1.156, 17.597], [9.822, 4.224, 20.054], [6.352, 5.573, 23.629], [10.438, 7.606, 17.867], [6.352, 8.014, 23.686], [6.887, 7.215, 19.23], [6.357, 9.448, 22.159], [8.109, 0.357, 21.674], [1.894, 0.916, 19.541], [8.078, 3.607, 19.243], [6.35, 4.199, 22.155], [6.113, 10.189, 14.694], [9.849, 2.766, 23.683], [2.852, 0.323, 23.623], [8.103, 6.862, 23.257], [2.85, 2.764, 23.681], [8.13, 5.378, 15.456], [0.231, 4.999, 17.437], [1.104, 8.332, 21.859], [9.848, 5.574, 23.625], [2.855, 9.448, 22.156], [7.652, 5.99, 10.655], [7.664, 3.358, 11.046], [6.854, 10.365, 17.652], [9.836, 7.082, 12.906], [1.14, 0.125, 17.881], [10.26, 8.685, 13.782], [2.745, 8.104, 17.312], [3.822, 2.423, 15.188], [10.323, 9.316, 18.193], [8.755, 1.328, 13.637], [2.707, 9.403, 19.926], [8.852, 4.681, 12.864], [8.85, 10.038, 14.143], [6.628, 5.979, 14.496], [1.102, 2.601, 18.621], [1.299, 4.708, 15.93], [3.222, 7.77, 18.994], [5.507, 1.51, 14.263], [3.863, 8.71, 14.512], [9.145, 1.73, 19.039], [4.254, 4.014, 16.113], [5.803, 4.572, 15.396]]}, "structure_after_r2SCAN": {"cell_angstrom": [10.5, 10.5, 29.0], "elements": "O O Si O O O O Si Si O O Si O O O Si O O Si Si Si O O Si O O O Si O O Si Si O O O O O Si Si O O O Si Si O O Si O O Si O O O O O O O O O Si O Si Si O O O O Si Si O O Si O Hf O Hf O Hf Hf O O Hf Hf O O O O Hf O O O O O O O Hf O Hf O Hf O Hf O O Hf O O Hf O O O Hf O Hf O O O O O Hf O O O Hf O O O O Hf Hf O Hf Hf Hf O O O Hf O O O O O Hf O O O O O Nb O O Ga Ga O O O Ga O Ga Nb Ga O O Ga O", "tags": "0111010001010011100100100000110011000100101011101110101000011010111101111122111211212222112221121111121221112222222211111211121212211212222112221111111111111111111111", "positions_angstrom": [[2.293, 9.936, 7.289], [6.362, 7.754, 14.808], [5.402, 8.84, 14.033], [2.851, 5.463, 10.795], [10.026, 10.475, 7.495], [0.742, 4.896, 12.093], [7.614, 9.796, 6.186], [3.198, 8.731, 6.695], [0.568, 2.601, 8.763], [4.508, 1.287, 12.746], [9.346, 1.275, 5.398], [4.805, 8.882, 11.023], [1.461, 1.271, 8.77], [9.196, 4.045, 5.529], [9.313, 2.114, 15.18], [6.235, 6.27, 9.888], [7.663, 0.767, 10.311], [6.15, 9.936, 8.342], [1.002, 10.329, 8.189], [10.188, 5.487, 13.15], [3.392, 6.002, 7.571], [3.493, 7.612, 7.848], [6.428, 5.265, 12.82], [0.441, 7.893, 5.895], [5.853, 1.203, 6.38], [0.282, 7.858, 7.536], [1.754, 5.787, 7.638], [6.083, 5.442, 6.837], [7.179, 2.265, 13.652], [5.168, 10.386, 10.515], [0.398, 6.431, 8.347], [9.341, 2.633, 6.318], [5.406, 4.998, 10.484], [3.702, 2.979, 10.798], [2.081, 8.043, 5.623], [0.166, 2.857, 7.221], [4.703, 9.292, 6.213], [3.942, 4.45, 10.148], [6.062, 10.117, 6.725], [10.09, 9.16, 5.314], [2.27, 2.604, 13.106], [6.029, 2.026, 8.841], [2.293, 2.08, 14.649], [9.2, 10.286, 6.089], [1.062, 9.503, 9.626], [1.223, 3.833, 9.599], [1.843, 9.725, 11.048], [9.614, 5.577, 7.751], [2.355, 0.74, 11.281], [3.245, 1.906, 11.959], [9.662, 2.349, 9.539], [6.267, 6.156, 8.28], [1.878, 0.542, 14.786], [4.55, 5.86, 6.37], [3.186, 8.775, 11.093], [10.116, 6.56, 5.383], [7.469, 5.895, 6.064], [5.995, 3.833, 6.841], [8.076, 2.392, 7.298], [6.262, 0.552, 9.531], [5.538, 8.708, 12.458], [9.087, 5.544, 6.174], [8.618, 2.048, 10.718], [3.85, 4.76, 8.541], [0.802, 9.331, 12.266], [1.29, 2.834, 15.718], [5.492, 7.679, 10.18], [1.294, 5.104, 10.618], [6.465, 2.39, 7.323], [9.501, 1.607, 11.993], [0.493, 6.359, 9.934], [7.581, 4.782, 11.79], [6.315, 4.278, 19.965], [7.844, 0.193, 19.386], [4.596, 0.306, 21.593], [8.088, 1.568, 23.172], [1.069, 8.41, 14.928], [1.091, 4.593, 19.203], [2.655, 9.471, 15.742], [6.334, 2.719, 23.601], [2.14, 6.374, 19.292], [7.63, 3.381, 15.386], [9.834, 4.153, 22.07], [9.596, 9.626, 19.779], [4.595, 5.555, 21.588], [9.841, 0.277, 23.546], [1.084, 0.311, 21.589], [4.59, 6.815, 23.169], [2.986, 5.211, 16.218], [8.503, 3.258, 17.21], [9.843, 7.968, 23.599], [8.091, 8.284, 21.786], [4.592, 8.282, 21.781], [9.319, 10.38, 16.903], [4.034, 10.454, 16.735], [4.588, 1.568, 23.172], [8.07, 5.607, 18.472], [4.669, 3.154, 19.59], [0.227, 5.418, 14.654], [7.768, 9.336, 15.902], [7.623, 7.861, 17.434], [1.085, 1.568, 23.171], [9.076, 7.911, 15.374], [1.085, 3.035, 21.779], [1.087, 6.818, 23.166], [3.752, 1.36, 19.125], [6.262, 1.969, 15.962], [10.124, 1.815, 17.093], [6.344, 0.277, 23.544], [4.588, 3.029, 21.777], [2.837, 5.526, 23.531], [9.84, 9.405, 22.073], [8.083, 5.561, 21.589], [2.836, 4.148, 22.067], [8.085, 3.034, 21.781], [1.079, 5.559, 21.586], [4.782, 3.28, 17.661], [2.881, 3.928, 19.964], [6.665, 9.055, 19.933], [9.196, 6.414, 16.864], [5.004, 7.038, 18.761], [2.838, 7.966, 23.597], [6.461, 1.809, 19.296], [5.324, 1.134, 17.497], [9.814, 4.196, 19.975], [6.338, 5.526, 23.545], [10.438, 7.578, 17.833], [6.338, 7.967, 23.603], [6.894, 7.201, 19.125], [6.343, 9.401, 22.075], [8.096, 0.31, 21.59], [1.903, 0.878, 19.458], [8.08, 3.589, 19.16], [6.336, 4.152, 22.072], [6.136, 10.186, 14.636], [9.835, 2.719, 23.599], [2.838, 0.276, 23.54], [8.089, 6.815, 23.173], [2.837, 2.717, 23.597], [8.121, 5.384, 15.406], [0.263, 4.982, 17.382], [1.09, 8.285, 21.775], [9.834, 5.527, 23.541], [2.841, 9.401, 22.072], [7.66, 5.989, 10.645], [7.666, 3.354, 11.006], [6.856, 10.338, 17.57], [9.84, 7.056, 12.849], [1.166, 0.1, 17.796], [10.266, 8.656, 13.734], [2.699, 8.089, 17.244], [3.843, 2.392, 15.147], [10.346, 9.294, 18.121], [8.796, 1.312, 13.583], [2.689, 9.363, 19.851], [8.85, 4.65, 12.843], [8.869, 10.024, 14.082], [6.616, 5.97, 14.462], [1.09, 2.567, 18.555], [1.327, 4.7, 15.874], [3.228, 7.742, 18.903], [5.544, 1.502, 14.202], [3.877, 8.712, 14.456], [9.13, 1.714, 18.96], [4.267, 3.999, 16.05], [5.817, 4.544, 15.341]]}, "run_times": ["melt and quench of 2 cells with the learned potential PET-MAD, 64 runs (166 atoms): 2,062 to 4,913 s each on 4 vCPUs (AMD EPYC, Intel Xeon).", "r²SCAN relaxation, 128 runs (166 atoms): 105 to 1,262 s each on 16 vCPUs (AMD EPYC, Intel Xeon).", "HSE06 single point, 4 runs (166 atoms): 441 to 734 s each on 16 vCPUs (AMD EPYC)."]}